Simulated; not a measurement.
{"material": "amorphous C₆₄B₁₈Si₁₈ at 2.051 g/cm³", "family": "covalent amorphous films", "design": {"base": "C", "second": "Si", "second_percent": 18, "third": "B", "third_percent": 18, "fourth": null, "fourth_percent": 0, "packing": 72}, "nominal_atomic_percent": {"B": 18.0, "C": 64.0, "Si": 18.0}, "method": "One cell of this glass, which learned potentials quenched from the melt and DFT then relaxed. One cell's values scatter about the glass's. Springs hindered gas molecules from forming while it was hot, and where there is Si they also hinder any O from bonding to C or H. The density is an input. So fast a quench leaves far more dangling bonds than a real film has, and the composition may really crystallise or unmix. VASP then calculated the cells in r²SCAN+rVV10 at one k-point, without spin. A learned potential proposes how the ions follow a strain or a field, and directions in which it slides are pinned. That can leave one cell's modulus a fifth too high. The moduli are Voigt's averages, an upper bound. Neighbours are counted within 0.4 Å of the sum of their covalent radii but not across four-membered rings, and their means are over the atoms other than hydrogen. The mean bond length averages each kind of bond's median, and leaves out bonds to hydrogen. The formation energy is from the elements' crystals and molecules, with no correction. The electrons' responses are plain r²SCAN's. The spectrum is of independent electrons on a finer mesh, with the empty bands raised by HSE06's shift. The index is at 633 nm, from ε∞ in a finite field, with that spectrum's dispersion.", "check_against_measurements": {"summary": "Against measurements on deposited films, at their measured densities, this method's mean error, and its root-mean-square error in a change, were: Young's modulus 15% high and 31% (9 cases, and 4 with no value); index 31% high and 76% (10 cases, and 7 with no value); dielectric constant κ 4% low and 23% (13 cases, and 1 with no value). Over amorphous materials of all sorts, they were 1% high and 2% for 50 bond lengths, and 1% high and 13% for 53 coordination numbers. The index did no better than predicting no change. No formation energy or thermal conductivity was compared.", "properties": {"Young's modulus": {"bar": "missed, with an error in a change of 31%, against a bar of 22% and 143% for predicting no change", "least_change_taken_as_resolved": "37%"}, "dielectric constant κ": {"bar": "missed, with an error in a change of 23%, against a bar of 15% and 40% for predicting no change", "least_change_taken_as_resolved": "27%"}, "mean bond length": {"bar": "missed, with an error in a change of 2.7% among films, against a bar of 2% and 22% for predicting no change", "least_change_taken_as_resolved": "4%"}, "mean coordination number": {"bar": "missed, with an error in a change of 13% (15% among films), against a bar of 10% and 69% for predicting no change", "least_change_taken_as_resolved": "17%"}}, "failed": {"refractive index": "an error in a change of 76%, against a bar of 3.5% and 18% for predicting no change"}}, "atoms_in_the_cell": {"B": 18, "C": 64, "Si": 18}, "density_g_per_cm3": 2.051, "youngs_modulus_gpa": 176.639, "mean_coordination": 3.32, "mean_bond_length_angstrom": 1.687, "formation_energy_ev_per_atom": 0.406, "pressure_gpa": -1.902, "bulk_modulus_gpa": 109.674, "shear_modulus_gpa": 71.713, "failures": [], "structure_from_the_learned_potential": {"cubic_cell_side_angstrom": 10.595, "positions_angstrom": {"B": [[2.057, 0.711, 5.034], [0.554, 10.125, 2.992], [4.666, 7.802, 8.94], [6.256, 2.528, 2.146], [4.734, 3.398, 3.943], [9.896, 0.373, 0.917], [8.503, 6.47, 2.132], [8.633, 3.569, 5.109], [7.875, 7.416, 5.963], [3.475, 6.65, 0.179], [4.844, 10.03, 0.482], [4.382, 7.045, 3.873], [10.399, 4.634, 8.676], [2.795, 7.641, 5.745], [1.677, 3.686, 2.516], [1.598, 5.978, 7.984], [0.151, 7.901, 1.695], [6.983, 5.401, 3.889]], "C": [[7.382, 3.458, 4.253], [4.637, 5.754, 0.675], [1.142, 8.42, 7.544], [8.617, 7.281, 3.507], [1.384, 4.523, 3.847], [8.456, 9.791, 9.717], [10.083, 8.518, 5.178], [9.338, 8.827, 7.582], [9.176, 8.254, 6.247], [6.062, 4.191, 4.524], [3.668, 2.68, 4.838], [9.927, 3.254, 4.35], [1.732, 7.443, 8.362], [2.301, 5.559, 4.221], [2.109, 6.24, 5.491], [1.961, 2.176, 2.961], [0.416, 4.09, 4.786], [0.003, 9.071, 8.158], [6.276, 1.215, 1.391], [4.749, 2.918, 2.423], [5.957, 8.569, 9.203], [7.45, 0.583, 0.944], [0.192, 6.687, 0.926], [8.249, 9.023, 8.499], [7.761, 6.662, 4.574], [9.449, 6.269, 0.911], [6.717, 7.696, 6.997], [3.507, 8.072, 10.006], [3.576, 9.286, 0.289], [3.459, 5.837, 3.441], [1.956, 0.376, 1.352], [0.425, 4.593, 6.164], [0.571, 0.665, 1.748], [7.444, 4.271, 7.247], [4.303, 7.673, 5.406], [0.191, 9.563, 9.475], [0.563, 1.801, 2.683], [2.149, 4.182, 1.116], [6.078, 9.579, 10.242], [2.757, 1.34, 2.024], [1.737, 8.816, 6.329], [4.982, 0.737, 1.262], [7.525, 2.757, 2.994], [9.733, 10.144, 10.195], [10.435, 8.803, 2.745], [5.421, 7.662, 2.899], [6.997, 8.424, 8.247], [8.675, 4.086, 6.607], [7.301, 5.464, 2.268], [2.575, 1.977, 4.371], [8.712, 2.018, 2.574], [2.301, 9.885, 0.455], [1.458, 9.26, 10.051], [9.975, 2.396, 3.206], [7.339, 10.165, 10.507], [4.091, 1.652, 1.886], [10.003, 4.361, 7.17], [0.755, 9.254, 5.288], [8.667, 1.053, 1.489], [1.296, 4.948, 9.14], [1.391, 5.595, 6.492], [9.71, 8.193, 3.821], [2.148, 8.175, 9.488], [1.112, 10.284, 4.409]], "Si": [[5.049, 6.726, 7.071], [7.745, 3.937, 1.323], [3.781, 4.659, 1.99], [9.008, 4.96, 10.191], [7.043, 4.637, 8.991], [4.812, 4.526, 9.847], [5.047, 0.262, 6.96], [5.803, 4.392, 6.391], [2.718, 0.017, 6.764], [2.971, 1.71, 8.472], [2.512, 3.657, 9.811], [1.642, 5.779, 0.24], [6.853, 8.262, 3.811], [6.268, 2.711, 10.268], [5.696, 8.89, 5.815], [5.899, 6.47, 1.713], [4.305, 2.54, 6.614], [5.039, 0.861, 9.257]]}}, "structure_relaxed_by_dft": {"cubic_cell_side_angstrom": 10.595, "positions_angstrom": {"B": [[2.077, 0.699, 5.043], [0.545, 10.189, 2.963], [4.67, 7.801, 8.936], [6.236, 2.505, 2.158], [4.751, 3.403, 3.945], [9.889, 0.385, 0.904], [8.506, 6.504, 2.116], [8.621, 3.55, 5.134], [7.891, 7.428, 5.972], [3.465, 6.632, 0.194], [4.841, 9.98, 0.541], [4.369, 7.013, 3.862], [10.407, 4.644, 8.676], [2.791, 7.647, 5.723], [1.651, 3.662, 2.497], [1.648, 6.013, 7.943], [0.09, 7.986, 1.67], [7.01, 5.396, 3.904]], "C": [[7.382, 3.447, 4.262], [4.622, 5.706, 0.684], [1.143, 8.437, 7.529], [8.616, 7.316, 3.48], [1.337, 4.516, 3.814], [8.448, 9.79, 9.729], [10.059, 8.586, 5.154], [9.341, 8.875, 7.575], [9.166, 8.305, 6.235], [6.056, 4.215, 4.518], [3.671, 2.684, 4.833], [9.907, 3.218, 4.38], [1.779, 7.482, 8.329], [2.25, 5.56, 4.174], [2.09, 6.255, 5.452], [1.95, 2.167, 2.981], [0.384, 4.094, 4.769], [0.018, 9.113, 8.156], [6.269, 1.158, 1.452], [4.738, 2.904, 2.436], [5.955, 8.565, 9.201], [7.44, 0.536, 0.992], [0.208, 6.762, 0.903], [8.248, 9.05, 8.493], [7.771, 6.649, 4.596], [9.481, 6.274, 0.904], [6.723, 7.694, 6.996], [3.507, 8.055, 10.014], [3.568, 9.24, 0.339], [3.412, 5.826, 3.427], [1.958, 0.351, 1.379], [0.408, 4.615, 6.14], [0.576, 0.725, 1.677], [7.456, 4.317, 7.264], [4.306, 7.664, 5.404], [0.191, 9.561, 9.488], [0.547, 1.79, 2.686], [2.099, 4.152, 1.088], [6.061, 9.566, 10.265], [2.758, 1.316, 2.07], [1.721, 8.802, 6.287], [4.971, 0.692, 1.31], [7.504, 2.725, 3.021], [9.724, 10.129, 10.216], [10.355, 8.915, 2.702], [5.396, 7.596, 2.887], [6.994, 8.435, 8.247], [8.671, 4.109, 6.606], [7.342, 5.454, 2.281], [2.562, 1.996, 4.388], [8.701, 2.001, 2.583], [2.31, 9.861, 0.473], [1.462, 9.258, 10.063], [9.951, 2.357, 3.231], [7.331, 10.147, 10.543], [4.077, 1.62, 1.928], [9.996, 4.407, 7.155], [0.747, 9.281, 5.256], [8.666, 1.04, 1.498], [1.291, 5.012, 9.114], [1.391, 5.616, 6.464], [9.671, 8.276, 3.795], [2.145, 8.178, 9.493], [1.155, 10.28, 4.361]], "Si": [[5.063, 6.722, 7.073], [7.731, 3.88, 1.33], [3.766, 4.617, 1.975], [9.082, 4.865, 10.278], [7.106, 4.608, 9.022], [4.809, 4.555, 9.784], [5.112, 0.262, 6.942], [5.802, 4.425, 6.394], [2.734, 0.0, 6.787], [3.057, 1.722, 8.48], [2.487, 3.667, 9.795], [1.632, 5.794, 0.252], [6.825, 8.164, 3.821], [6.274, 2.764, 10.285], [5.742, 8.891, 5.783], [5.89, 6.391, 1.732], [4.374, 2.492, 6.584], [5.155, 0.86, 9.24]]}}, "run_times": ["melt and quenches on learned NEPs in LAMMPS, and an anneal on PET-MAD-S 1.6, 6 runs (100 atoms): 2,706 to 5,186 s each on 4 vCPUs (AMD EPYC, Intel Xeon).", "r²SCAN+rVV10 relaxation in VASP, 5 runs (100 atoms): 382 to 1,026 s each on 16 vCPUs (AMD EPYC).", "r²SCAN response to a field in VASP, with no result, 2 runs: 48 to 3,192 s each on 16 vCPUs (AMD EPYC).", "r²SCAN+rVV10 elastic constants in VASP, 5 runs (100 atoms): 574 to 1,382 s each on 16 vCPUs (AMD EPYC, Intel Xeon).", "HSE06 levels in VASP, 3 runs (100 atoms): 76 to 89 s each on 16 vCPUs (AMD EPYC).", "r²SCAN optical spectrum in VASP, 3 runs (100 atoms): 255 to 426 s each on 16 vCPUs (AMD EPYC).", "r²SCAN response to a field in VASP (100 atoms): 1,974 s on 16 vCPUs (AMD EPYC).", "a step, with no result: 3,639 s on 16 vCPUs (AMD EPYC).", "r²SCAN+rVV10 force constants in VASP (100 atoms): 556 s on 16 vCPUs (AMD EPYC)."]}